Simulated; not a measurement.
{"formula": "Sr2ZrO4", "space_group": "Pbam", "property": "point defect", "of": {"defect": "Zr on Sr's site"}, "method": {"name": "DD-RSH-CAM supercell at one k-point, with the atoms held where r²SCAN left them after a search in PBEsol, and corrected for its size", "program": "VASP 6.6.1, with our DFT code for the band gap and the permittivities, and pydefect 0.10.1 for the correction"}, "notes": ["Charges from +2 to 0 were calculated, in a supercell of 84 atoms whose images lie 11.8 Å apart. There, at one mean-value k-point, away from Γ, VASP relaxed twelve defect structures with PBEsol, and then, with r²SCAN, the best at each charge that the defect held. A relaxation stops, often at its first step in the second functional, once it is predicted to gain under 4 meV more in the first or 8 meV in the second, and that gain is counted. One that runs out of steps may have up to 50 meV left. The size correction (after Kumagai and Oba) uses a static permittivity of 12 to 50 by axis.", "VASP then ran DD-RSH-CAM on four of the defect's structures and on the perfect cell, with the atoms held. Those are the states that were stable in r²SCAN or might become so, with any other spin that lay lowest in PBEsol but that neither of the two could hold, and the hybrid hasn't tested any other charge. The valence-band top is the perfect cell's highest level, moved by r²SCAN's step from its k-point to the true top, and the gap of 6.6 eV is DD-RSH-CAM's by our DFT code. DD-RSH-CAM's share of exact exchange falls from 100% at short range to 26% at long range, which is the inverse of the crystal's electronic permittivity, and is half way between at 0.3 Å. Where a band edge is made of d levels whose shell isn't full, DD-RSH-CAM's gap can be far too wide: by 1 to 3 eV in the monoxides from MnO to NiO (Liu et al., 2020, J. Phys.: Condens. Matter 32, 015502). In our tests it is 0.7 eV too wide in TiO₂, whose shell is empty, and in LiCoO₂, whose cobalt has no moment, it is 6.5 eV where HSE06 gives 4.2.", "Each charge's spin was chosen at a k-point that splits degenerate levels, and in PBEsol unless another came close there, so a higher one may be the true one. Only the nearest neighbours are listed, so longer bonds may be left out.", "The remaining notes are on the crystal's structure and ground state.", "The gap in r²SCAN is typically 20 to 30% too narrow, by our tests."], "caution": "Some of these results are doubtful; see the notes after them.", "values": {"host_band_gap_eV": 6.55, "stable_charges": [2, 1, 0], "further_charges_may_be_stable": true, "transition_levels": [{"charges": "+2/+1", "above_valence_band_eV": 5.73, "below_conduction_band_eV": 0.82}, {"charges": "+1/0", "above_valence_band_eV": 5.87, "below_conduction_band_eV": 0.68}]}, "structure": {"cell": {"a": 6.052, "b": 10.252, "c": 3.381}, "sites": [["Sr", "4g", 0.0669, 0.3204, 0], ["Zr", "2b", 0, 0, 0.5], ["O", "4g", 0.2146, 0.0458, 0], ["O", "4h", 0.1322, 0.8139, 0.5]], "relaxed_in": "r²SCAN", "starting_structure": "a calculated one from the Open Quantum Materials Database"}, "ground_state": {"method": "r²SCAN", "program": "our DFT code", "energy_above_hull_meV_per_atom": 30, "magnetic_order": "none"}, "notes_on_the_results": {"notes": ["As the Fermi level rises through the gap, the defect's charge goes from +2 to +1, then 0. (+2/+1) lies 5.73 eV above the valence-band top and 0.82 eV below the conduction-band bottom. (+1/0) lies 5.87 eV above the valence-band top and 0.68 eV below the conduction-band bottom. No negative state was found to be stable in the gap.", "Counting from the valence-band top, the study from r²SCAN's energies, in HSE06's gap of 5.1 eV, has (+2/+1) at 4.39 eV; (+1/0) unsettled at 5.01 eV. That puts (+2/+1) 0.72 eV below HSE06's conduction-band bottom. That study's energy at a charge of +1 isn't plain r²SCAN's, whose self-interaction tends to spread a carrier. The trapped electron's energy is taken from its orbital, as calculated in the same structure without that carrier.", "At a charge of +2, it has 7 O at 2.15 to 3.07 Å, where Sr had 7 O at 2.49 to 2.95 Å. At a charge of +1, with one unpaired electron and 72% of the atoms' spin on one Zr, it has 6 O at 2.18 to 2.35 Å, where Sr had 7 O at 2.49 to 2.95 Å (of which 1 O is now 3.16 Å away). At a charge of 0, with two unpaired electrons and 76% of the atoms' spin on one Zr, it has 7 O at 2.29 to 2.99 Å, where Sr had 7 O at 2.49 to 2.95 Å.", "With self-interaction taken out, the study in r²SCAN traps an electron 0.72 eV from the conduction-band bottom, at a charge of +1. Methods can differ by half an eV or more on such a carrier, even on one structure.", "Where Zr has a partly filled d or f shell, its levels are less sure, since its structures and spins come from semilocal functionals, and a hybrid too can misplace such a shell. No run was made at a negative charge, since the search stops where PBEsol shows no level of the defect's own for more electrons, so such a state isn't ruled out.", "The charge +1 is stable by only 0.07 eV, which is within this method's error, so it may not be stable at all.", "The remaining notes are on the crystal's structure and ground state.", "Another structure of this formula, one built by analogy in space group P4_2/ncm, lies 15 meV per atom below the crystal."], "on_the_method": {"known_error": "This sort of defect wasn't checked systematically, but donors' levels deeper than 0.1 eV were 0.4 eV from measured ones on average, and anion vacancies' 0.2 eV."}}, "run_times": {"this_property": ["Our DFT code, r²SCAN DFPT permittivity and Born charges with their ground state (14 atoms, 48 k-points, further k-points of its own for the field's response): 9 s on 16 vCPUs (AMD EPYC).", "Our DFT code, RPA@r²SCAN dielectric matrix at one q-point with its ground state (14 atoms, 4 k-points, 875 empty bands, 150 eV screening cutoff): 21 s on 16 vCPUs (Intel Xeon).", "Our DFT code, DD-RSH-CAM single point (14 atoms, 30 k-points): 31 s on 16 vCPUs (Intel Xeon).", "Our DFT code, DD-RSH-CAM's screened stand-in single point with band energies (14 atoms, 30 k-points, bands at 3 k-points): 82 s on 16 vCPUs (Intel Xeon).", "Our DFT code, r²SCAN single point (14 atoms, 48 k-points): 11 s on 4 vCPUs (AMD EPYC).", "Our DFT code, HSE06 single point with band energies (14 atoms, 30 k-points, bands at 3 k-points): 43 s on 16 vCPUs (AMD EPYC).", "Our DFT code, r²SCAN single point with band energies (14 atoms, 135 k-points, bands at 4 k-points): 17 s on 4 vCPUs (AMD EPYC).", "Our DFT code, r²SCAN DFPT Γ-point phonons, permittivity and Born charges with their ground state (14 atoms, 48 k-points, further k-points of its own for the field's response): 21 s on 16 vCPUs (AMD EPYC).", "pydefect, finite-size charge corrections, 17 runs: 2 to 9 s each on 4 vCPUs, summing to 72 s.", "Its runs, timed or not, include those on the perfect crystal, and the semilocal search for the defect's structures."]}}